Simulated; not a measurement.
{"formula": "Ge2ON2", "space_group": "Cmc2_1", "property": "point defect", "of": {"defect": "interstitial O"}, "method": {"name": "r²SCAN supercell at one k-point, searched from several starting structures in PBEsol, corrected for its size, and set against HSE06's band edges", "program": "VASP 6.6.1, with our DFT code for the band edges and the permittivity, and pydefect 0.10.1 for the correction", "known_error": "This sort of defect wasn't checked systematically, but donors' levels deeper than 0.1 eV were 0.4 eV from measured ones on average, and anion vacancies' 0.6 eV; formation energies were 0.5 eV off for Schottky and Frenkel pairs, nearly all in halides, and a like calculation of neutral oxygen vacancies was 0.8 eV off."}, "notes": ["Charges from +4 to −2 were calculated, in a supercell of 60 atoms whose images lie 9.8 Å apart. There, at one mean-value k-point, away from Γ, VASP relaxed 23 defect structures with PBEsol, and then, with r²SCAN, the best at each charge that the defect held. A relaxation stops, often at its first step in the second functional, once it is predicted to gain under 4 meV more in the first or 8 meV in the second, and that gain is counted. One that runs out of steps may have up to 50 meV left. The size correction (after Kumagai and Oba) uses a static permittivity of 6.6 to 7.6 by axis.", "By these energies the crystal can't form from N₂ and O₂ at 1000 K and 1 bar (−1.03 eV for N and −1.10 eV for O), so, of the growths that its competing phases allow, the one that needs the least of those gases is taken, whether or not it is the best. These energies put the crystal 4 meV per atom above its competing phases of other formulas, which is within the functional's error, so it is taken as level with them, which narrows the chemical potentials' range or fixes them. From its element at 0 K, whatever else that would form, it costs 2.73 eV less.", "The remaining notes are on the crystal's structure and ground state.", "The gap in r²SCAN is typically 20 to 30% too narrow, by our tests."], "caution": "Some of these results are doubtful; see the notes after them.", "structure": {"cell": {"a": 9.33, "b": 5.775, "c": 5.124}, "sites": [["Ge", "8b", 0.1751, 0.1542, 0], ["O", "4a", 0, 0.2404, 0.0817], ["N", "8b", 0.2083, 0.1283, 0.6508]], "relaxed_in": "r²SCAN", "starting_structure": "a measured one from the Crystallography Open Database"}, "values": {"host_band_gap_eV": 4.43, "stable_charges": [0, -2], "further_charges_may_be_stable": true, "transition_levels": [{"charges": "0/-2", "above_valence_band_eV": 2.69, "below_conduction_band_eV": 1.74}], "formation_energy_with_fermi_level_at_valence_band_top_eV": {"0": 3.82, "-1": 6.7, "-2": 9.2}, "formation_energy_with_fermi_level_in_mid_gap_eV": 3.82, "growth_for_these_energies": {"chemical_potentials_from_elements_at_0_K_eV": {"O": -2.73}, "in_equilibrium_with": ["elemental Ge", "solid Ge₃N₄ from the Materials Project", "solid GeO₂ from the Materials Project"]}, "capture_of_a_carrier": {"charge_before": -2, "captures": "hole", "zero_phonon_line_eV": 2.5, "relaxation_energy_eV": 0.83, "mean_phonon_energy_meV": 41, "huang_rhys_factor": 20.2, "classical_barrier_to_nonradiative_capture_eV": 0.84, "emission_peak_if_radiative_eV": 1.67, "emission_width_at_300_K_eV": 0.54}}, "ground_state": {"method": "r²SCAN", "program": "our DFT code", "energy_above_hull_meV_per_atom": 4, "magnetic_order": "none"}, "notes_on_the_results": {"notes": ["Aligned by the mean electrostatic potential, HSE06's valence-band top lies 0.64 eV below r²SCAN's, and its conduction-band bottom 0.34 eV above r²SCAN's, whose gap is 3.45 eV with the supercell's settings. Unless it is said below, a deep level stays put while those edges move, so its depth changes by that edge's shift.", "The level (0/−2) takes more than one electron at once (negative U), and there the charge −1 lies 0.19 eV higher.", "At a charge of −2, it has 2 Ge at 1.93 Å, and one O atom has moved 1.2 Å away from it. At a charge of 0, it has 1 N at 1.50 Å and 1 Ge at 1.80 Å. At a charge of +1, with one unpaired electron and 58% of the atoms' spin on one N, it has 1 N at 1.34 Å.", "At a charge of +2 it or the atoms near it can rearrange, but the best such structure that was found misses being stable by 0.06 eV where it comes nearest: it has 1 N at 1.25 Å, and one Ge atom has moved 1.0 Å away from it.", "At a charge of −2 the defect can capture a hole from the valence-band top, which frees 2.50 eV. The atoms then move, by 2.5 amu^½ Å in mass-weighted distance, and give 0.83 eV to phonons, so the emission peaks at 1.67 eV. Of that relaxation, 0.21 eV is the correction for the cell's size, mostly for the ions' polarisation beyond it. The motion and its forces are only those within the cell. By the forces that set off that motion, the phonons' mean energy is 41 meV, and so the Huang–Rhys factor is 20. That makes the band 0.44 eV wide at half its height in the cold, and 0.54 eV at 300 K. The two states' parabolas cross 0.84 eV up, which is the classical barrier to capture without light. Any error in HSE06's gap passes into these energies. This capture is at the level (−1/−2), 2.50 eV above the valence-band top and 1.93 eV below the conduction-band bottom. That isn't among the levels above, since the state at a charge of −1 misses being stable by 0.19 eV where it comes nearest. In that state, with one unpaired electron and 91% of the atoms' spin on two O, it has 2 Ge at 1.91 Å and 1 O at 2.12 Å, and one O atom has moved 1.2 Å away from it. Stiff modes rule the phonons' mean energy, so the Huang–Rhys factor is a lower bound. The hole is taken from its band's edge, though by this method it first traps itself in this crystal, by 0.40 eV, which would lower the zero-phonon line by as much. In our tests in GaN, this method's emission peaks were 0.15 to 0.9 eV too low.", "At a charge of +1, but for the move of the valence-band top to HSE06's, holes are bound hardly more deeply than in the perfect crystal, if at all, and may lie on the host. So that charge isn't counted. Whether a charge more positive than 0 is stable isn't known, since that turns on an energy that this method can't give.", "These numbers aren't settled, and are only for information. With the Fermi level at the valence-band top, the formation energy came out at 3.68 eV at a charge of +4, 2.99 eV at +3, 2.72 eV at +2 and 2.66 eV at +1. Counted from the valence-band top, the runs put the level (+1/0) at 1.16 eV.", "Each charge's spin was chosen at a k-point that splits degenerate levels, and in PBEsol unless another came close there, so a higher one may be the true one. Only its likeliest places were calculated, so a lower one may have been missed. Only the nearest neighbours are listed, so longer bonds may be left out. HSE06 often makes so wide a gap too narrow, by a few tenths of an eV or, in the widest, by over 2 eV, so levels may lie further from one edge or both than is given, and one just inside the true gap may be missed. The edges' error also passes into the formation energies of charged states, and of those with a shallow or localised carrier.", "The remaining notes are on the crystal's structure and ground state.", "Only estimates put some other structures of this formula higher, so one may still be lower. They rest partly on a stored DFT result in VASP's r²SCAN, shifted by a fit to the scale of our DFT code's r²SCAN, and partly on structures that a learned potential relaxed, and DFT didn't."]}, "run_times": {"this_property": ["Our DFT code, r²SCAN single point (10 atoms, 72 k-points): 11 s on 4 vCPUs (AMD EPYC).", "Our DFT code, HSE06 single point with band energies (10 atoms, 48 k-points, bands at 2 k-points): 41 s on 16 vCPUs (AMD EPYC).", "Our DFT code, r²SCAN single point with band energies (10 atoms, 180 k-points, bands at 4 k-points): 15 s on 4 vCPUs (AMD EPYC).", "Our DFT code, r²SCAN DFPT Γ-point phonons, permittivity and Born charges with their ground state (10 atoms, 72 k-points, further k-points of its own for the field's response): 11 s on 16 vCPUs (AMD EPYC).", "pydefect, finite-size charge corrections, 26 runs: 2 to 4 s each on 4 vCPUs, summing to 55 s.", "Its runs, timed or not, include those on the perfect crystal, and any on an element, but not those behind its hull of competing phases."]}}